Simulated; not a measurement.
{"formula": "Ca4CdSe5", "space_group": "R-3m", "property": "relaxed structure and formation energy", "method": {"name": "r²SCAN+rVV10", "program": "dft"}, "notes": ["A learned potential took the relaxation's first steps, and DFT finished it. No distortion of lower symmetry was looked for, except any that an order of spins or orbitals brings, so the crystal may be unstable against one.", "The hull is built from a list of measured and predicted phases of these elements, in the same method. Most of those were relaxed by a learned potential and then loosely by DFT, which in a few left the potential's cell as it was.", "A label such as Ca1 counts that element's sites, in the structure's order.", "The formation energy is relative to fcc Ca, hcp Cd and trigonal Se.", "Our list of phases has no other structure of this formula, so none was compared.", "The gap in r²SCAN+rVV10 is typically 20 to 30% too narrow, by our tests."], "structure": {"cell": {"a": 4.152, "c": 50.491}, "sites": [["Ca", "6c", 0, 0, 0.2006], ["Ca", "6c", 0, 0, 0.3982], ["Cd", "3a", 0, 0, 0], ["Se", "3b", 0, 0, 0.5], ["Se", "6c", 0, 0, 0.0988], ["Se", "6c", 0, 0, 0.3024]], "relaxed_in": "r²SCAN+rVV10", "before_relaxation": {"source": "a calculated one from the Alexandria database", "space_group": "R-3m", "cell": {"a": 4.197, "c": 50.98}, "sites": [["Ca", "6c", 0, 0, 0.2005], ["Ca", "6c", 0, 0, 0.3984], ["Cd", "3a", 0, 0, 0], ["Se", "3b", 0, 0, 0.5], ["Se", "6c", 0, 0, 0.099], ["Se", "6c", 0, 0, 0.3022]]}}, "values": {"formation_energy_eV_per_atom": -1.991, "energy_above_hull_meV_per_atom": 24, "cohesive_energy_eV_per_atom": 4.36, "band_gap_eV": 2.54, "gap_is_direct": false, "least_direct_gap_eV": 2.92, "density_g_per_cm3": 4.41, "volume_Å3_per_atom": 25.13, "magnetic_order": "none", "dimensions_of_bonding": 3, "is_polar": false, "nearest_neighbours_Å": {"Cd–Se": 2.86, "Ca–Se": 2.95}, "neighbours": {"Ca1": "6 Se at 2.95 Å [CaSe₆ octahedron]", "Ca2": "6 Se at 2.95 Å [CaSe₆ octahedron]", "Cd": "6 Se at 2.86 Å [CdSe₆ octahedron, angles 87 to 93°]", "Se1": "6 Ca at 2.95 Å", "Se2": "6 Ca at 2.95 Å", "Se3": "3 Cd at 2.86 Å and 3 Ca at 2.95 Å"}, "lowest_mixture_of_other_formulas": [{"formula": "CaSe", "space_group": "Fm-3m", "share_of_atoms": 0.8, "formation_energy_eV_per_atom": -2.337, "structure_is_from": "the Materials Project"}, {"formula": "CdSe", "space_group": "P6_3mc", "share_of_atoms": 0.2, "formation_energy_eV_per_atom": -0.726, "structure_is_from": "the Materials Project"}], "energy_above_that_mixture_meV_per_atom": 24}, "notes_on_the_results": {"notes": ["Through its 6 Se, Ca1 shares edges with 12 Ca, and corners with 6 Ca (Ca–Se–Ca 180°). Through its 6 Se, Ca2 shares edges with 9 Ca and 3 Cd, and corners with 3 Ca (Ca–Se–Ca 180°) and 3 Cd. Through its 6 Se, Cd shares edges with 6 Ca and 6 Cd, and corners with 6 Ca.", "No moments survive from a start with parallel spins.", "The band gap is indirect, from the zone-boundary point k = (0, 0, 1.5) to the zone-boundary point k = (0, 0.5, 1). The least direct gap lies at Γ. Here k is in the reciprocal axes of the conventional cell."], "on_the_method": {"known_error": "On compounds with a large volume per atom in our tests, it missed measured formation enthalpies by 0.06 eV per atom and volumes by 1.7% on average. Its competing phases and elements may have used any of our builds. Put on one zero, their energies agreed within 0.13 meV per atom in nine of ten, but about one magnetic run in fifty ended in another state."}}, "run_times": {"relaxation_and_ground_state": ["The learned potential PET-MAD, first guess at the structure, which DFT may not use (10 atoms): 14 s on 4 vCPUs (AMD EPYC).", "r²SCAN+rVV10 single point, 2 runs (10 atoms): 14 s (49 k-points, spin-polarised) and 17 s (196 k-points) on 4 vCPUs (Intel Xeon).", "r²SCAN+rVV10 relaxation (10 atoms, 49 k-points, 5 steps): 15 s on 4 vCPUs (Intel Xeon).", "r²SCAN+rVV10 single point with band energies, 2 runs (10 atoms, 49 k-points): 14 s (bands at 12 k-points) and 27 s (bands at 28 k-points) on 4 vCPUs (Intel Xeon).", "Together these used 6.7 vCPU-minutes."]}}